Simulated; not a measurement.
{"formula": "SrYBi", "space_group": "I4/mmm", "property": "magnetic moments under pressure", "method": {"name": "r²SCAN+rVV10, from cells of slightly less and more volume with the shape and atoms relaxed, at 0 K", "program": "dft", "known_error": "In our tests of r²SCAN on three strongly magnetic metals, the net moment's fall with pressure was within 12% of the measured one in two of them, but three times too small in YFe₂, and in 29 crystals whose d ln m/d ln V was 1 or more, another meta-GGA found no magnetic order in half, and typically differed by a factor of two in the rest."}, "notes": ["The values leave out spin–orbit coupling.", "The remaining notes are on the crystal's structure and ground state.", "r²SCAN+rVV10 can give a metal moments that are too large, or that the real one lacks, and can choose the wrong order."], "caution": "The crystal's structure or ground state is in some doubt; see the notes after the results.", "values": {"log_moment_slope_with_log_volume": -0.33, "hydrostatic_bulk_modulus_GPa": 38.8}, "structure": {"cell": {"a": 4.862, "c": 17.541}, "sites": [["Sr", "4e", 0, 0, 0.1735], ["Y", "4c", 0, 0.5, 0], ["Bi", "4e", 0, 0, 0.3707]], "relaxed_in": "r²SCAN+rVV10", "starting_structure": "a guess, made by putting other elements into a structure that a learned potential had relaxed, and scaling its cell"}, "ground_state": {"method": "r²SCAN+rVV10", "program": "dft", "energy_above_hull_meV_per_atom": 24, "magnetic_order": "ferromagnetic", "kind_of_order_is_decided_in_this_method": false}, "notes_on_the_results": {"notes": ["With 2% less and more volume (steps of 0.02 in ln V), and the shape and atoms relaxed, in the same magnetic order, the pressure changes by +0.80 and −0.75 GPa, which is a bulk modulus of 38.8 GPa. Each 1% of volume changes a by 0.37% and c by 0.25%.", "The integral of the spin density's size, which is 0.27 μB per atom, changes by +0.94% when squeezed and by −0.38% when stretched, so d ln m/d ln V is −0.33. The net moment changes by +0.010 and −0.005 μB per formula unit.", "The remaining notes are on the crystal's structure and ground state.", "The magnetic order is undecided, since the lowest states are too close to rank with confidence."]}, "run_times": {"this_property": ["r²SCAN+rVV10 relaxation in a fixed cell, 5 runs (6 atoms, 392 k-points, spin-polarised): from 6 s to 34 s (both of those: 2 steps) on 16 vCPUs, summing to 86 s."]}}